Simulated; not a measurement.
{"formula": "Ba8Cu8O19", "space_group": "P1", "property": "Bader charges", "method": {"name": "r²SCAN, with Bader's analysis of the density", "program": "our DFT code", "known_error": "In our tests on over 100 crystals, our DFT code's and VASP's mean charges of an element differed by 0.01 e in the median, and by about 0.3 e at most, in perchlorates, where our DFT code's match a calculation with all the electrons."}, "notes": ["Sites are numbered by element in the order of the structure's list, and are given only where an element's atoms differ by 0.05 e or more.", "A Bader charge is not an oxidation state: in a salt it's usually smaller, and in an alloy it also counts how the atoms share the space.", "Our own script averages the atoms' charges, and gives any maximum of the density on a bond between two like atoms of a non-metal or metalloid to those atoms.", "Electrons between the atoms, as in an electride, count as an atom's unless the density has a maximum there.", "The remaining notes are on the crystal's structure and ground state.", "Without a U, r²SCAN can turn an insulating oxide or halide with moments into a metal.", "r²SCAN can give a metal moments that are too large, or that the real one lacks, and can choose the wrong order."], "caution": "The crystal's structure or ground state is in some doubt; see the notes after the results.", "structure": {"cell": {"a": 5.677, "b": 9.278, "c": 9.787, "alpha": 91.56, "beta": 90.57, "gamma": 89.69}, "sites": [["Ba", "1a", 0, 0, 0], ["Ba", "1a", 0.0041, 0.7543, 0.6543], ["Ba", "1a", 0.0168, 0.2515, 0.3243], ["Ba", "1a", 0.5024, 0.5012, 0.4992], ["Ba", "1a", 0.5058, 0.7376, 0.1639], ["Ba", "1a", 0.5005, 0.0076, 0.4918], ["Ba", "1a", 0.518, 0.2732, 0.8169], ["Ba", "1a", 1.0043, 0.5013, 0.997], ["Cu", "1a", 0.0056, 0.8852, 0.314], ["Cu", "1a", 0.0203, 0.3952, 0.6521], ["Cu", "1a", 0.0195, 0.1229, 0.6593], ["Cu", "1a", 0.5045, 0.6278, 0.8188], ["Cu", "1a", 0.5234, 0.3821, 0.15], ["Cu", "1a", 0.5118, 0.9048, 0.7955], ["Cu", "1a", 0.5255, 0.1129, 0.1534], ["Cu", "1a", 1.0075, 0.6111, 0.3153], ["O", "1a", 0.2052, 0.753, 0.3941], ["O", "1a", 0.2516, 0.5087, 0.7465], ["O", "1a", 0.2473, 0.2521, 0.5838], ["O", "1a", 0.2488, 0.0206, 0.7641], ["O", "1a", 0.2886, 0.4785, 0.2384], ["O", "1a", 0.2926, 0.0097, 0.225], ["O", "1a", 0.3094, 0.2398, 0.0816], ["O", "1a", 0.4986, 0.5267, 0.9765], ["O", "1a", 0.4949, 0.7504, 0.66], ["O", "1a", 0.6863, 0.7828, 0.9046], ["O", "1a", 0.7539, 0.4949, 0.2463], ["O", "1a", 0.7491, 0.2403, 0.0793], ["O", "1a", 0.75, -0.0015, 0.2412], ["O", "1a", 0.7883, 0.4974, 0.7399], ["O", "1a", 0.7813, 0.0273, 0.7454], ["O", "1a", 0.8011, 0.2533, 0.5877], ["O", "1a", 0.9988, 0.5196, 0.4762], ["O", "1a", 0.9975, 0.7456, 0.1656], ["O", "1a", 0.997, 0.9868, 0.4741]], "relaxed_in": "r²SCAN", "starting_structure": "a calculated one from the Materials Project"}, "values": {"mean_charges_e": {"Ba": 1.58, "Cu": 1.17, "O": -1.15}, "charges_of_unlike_sites_e": {"Cu1": 1.21, "Cu2": 1.2, "Cu3": 1.21, "Cu4": 1.18, "Cu5": 1.19, "Cu6": 1.05, "Cu7": 1.09, "Cu8": 1.2, "O1": -1.03, "O2": -1.19, "O3": -1.18, "O4": -1.22, "O5": -1.15, "O6": -1.17, "O7": -1.06, "O8": -1.18, "O9": -1.17, "O10": -1.14, "O11": -1.2, "O12": -1.18, "O13": -1.21, "O14": -1.16, "O15": -1.18, "O16": -1.07, "O17": -1.14, "O18": -1.17, "O19": -1.15}, "mean_basin_volumes_Å3": {"Ba": 23.5, "Cu": 10.1, "O": 13.0}}, "ground_state": {"method": "r²SCAN", "program": "our DFT code", "energy_above_hull_meV_per_atom": 39, "magnetic_order": "ferromagnetic", "kind_of_order_is_decided_in_this_method": false}, "notes_on_the_results": {"notes": ["The remaining notes are on the crystal's structure and ground state.", "The magnetic order is undecided, since the lowest states are too close to rank with confidence."]}, "run_times": {"this_property": ["Our DFT code, r²SCAN single point with Bader charges (35 atoms, 192 k-points, spin-polarised): 19 min on 16 vCPUs (AMD EPYC)."]}}